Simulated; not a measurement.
{"formula": "Y2Rh2Ga", "space_group": "C2/c", "property": "orbital make-up of the electronic states", "method": {"name": "r²SCAN, with Löwdin's projections of the states", "program": "our DFT code", "known_error": "In our tests on 61 crystals, our DFT code and VASP agreed within 0.05 eV on a centre and 1 point on a share nine times in ten, but another choice of orbitals often changes a share by 10 to 60% of itself, and typically moves a centre by 0.1 eV, or by 0.3 for an early metal's d and 0.7 for a metal's p."}, "notes": ["Our DFT code projects the states on free atoms' orbitals, made orthogonal by Löwdin's method, and our own script averages over energy, so counts and shares are approximate.", "A shell's centre is the mean energy of the middle 80% of its filled states, over all its element's atoms, and its marks are the means around their 10% and 90% points. Its count includes its share of the bonds, so a formally empty shell has one too.", "Energies are from the Fermi level, and states are counted down to −12 eV, or −17 for Y 4d, Ga 4s and Ga 4p. A shell may have gaps between its marks, so its centre is a mean and needn't be a level. Weight in a distant band can pull a mark far out, and the centre too.", "Densities of states are of both spins, and are converged to about 5%, except beside narrow peaks and in dips. Those at the Fermi level are averaged over about 0.1 eV, so beside a steep edge they take in its tail.", "The rest of the states lies in shells that aren't named, such as most elements' outer s, or in no orbital, as between the atoms. Most metals' empty p shells aren't projected on, so their neighbours' counts and shares take in part of that weight.", "The d shell of Y is wide enough to take in part of the neighbours' states, so its weight in the filled states and at the Fermi level can be too high."], "caution": "The crystal's structure or ground state is in some doubt; see the notes after the results.", "values": {"filled_shells": {"Y 4d": {"electrons_per_atom": 1.9, "centre_eV": -2.41, "lower_mark_eV": -4.9, "upper_mark_eV": -0.4}, "Rh 4d": {"electrons_per_atom": 8.4, "centre_eV": -2.5, "lower_mark_eV": -3.8, "upper_mark_eV": -1.2}, "Ga 4s": {"electrons_per_atom": 1.2, "centre_eV": -6.93, "lower_mark_eV": -7.8, "upper_mark_eV": -2.5}, "Ga 4p": {"electrons_per_atom": 2.3, "centre_eV": -2.8, "lower_mark_eV": -4.4, "upper_mark_eV": -0.4}}, "states_at_the_fermi_level_per_eV_per_atom": 0.46, "mean_states_per_eV_per_atom_in_ranges_from_the_fermi_level": {"−1.5 to 0 eV": 0.67, "−0.3 to 0 eV": 0.54, "0 to 0.3 eV": 0.52, "0 to 1.5 eV": 0.71}, "shares_at_the_fermi_level_percent": {"Y 4d": 39, "Rh 4d": 27, "Ga 4p": 20, "Ga 4s": 2, "the rest": 13}, "states_at_the_fermi_level_per_eV_per_atom_of_its_element": {"Y 4d": 0.45, "Rh 4d": 0.31, "Ga 4s": 0.039, "Ga 4p": 0.45}}, "structure": {"cell": {"a": 10.084, "b": 5.403, "c": 7.574, "beta": 104.52}, "sites": [["Y", "8f", 0.1462, 0.1498, 0.149], ["Rh", "8f", 0.1321, 0.3619, 0.5062], ["Ga", "4e", 0, 0.6442, 0.25]], "relaxed_in": "r²SCAN", "starting_structure": "a calculated one from the Alexandria database"}, "ground_state": {"method": "r²SCAN", "program": "our DFT code", "energy_above_hull_meV_per_atom": 6, "magnetic_order": "none"}, "notes_on_the_results": {"notes": ["Within 1.5 eV of the Fermi level the density of states, per eV and atom and averaged over about 0.1 eV, is highest (1.20) at −1.25 eV. Within 1.5 eV of the Fermi level it is lowest (0.42) at +0.05 eV.", "The remaining notes are on the crystal's structure and ground state.", "The crystal lies 6 meV per atom above another structure of this formula, one built by analogy with a form of Y₂Co₂Ga, in space group Immm."]}, "run_times": {"this_property": ["Our DFT code, r²SCAN single point with density of states (10 atoms, 320 k-points, 1,764-point k-mesh for the density of states): 42 s on 16 vCPUs (AMD EPYC)."]}}